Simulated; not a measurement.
{"formula": "AgBiMnCl6", "space_group": "P-31c", "property": "relaxed structure and formation energy", "method": {"name": "r²SCAN+U+rVV10 (U = 1.7 eV on Mn)", "program": "dft", "known_error": "On oxides and halides with a U in our tests, it missed measured formation enthalpies by 0.03 eV per atom and volumes by 2% on average. Its competing phases and elements may have used any of our builds. Put on one zero, their energies agreed within 0.13 meV per atom in nine of ten, but about one magnetic run in fifty ended in another state."}, "notes": ["A learned potential took the relaxation's first steps, and DFT finished it. No distortion of lower symmetry was looked for, except any that an order of spins or orbitals brings, so the crystal may be unstable against one.", "The values with spin–orbit coupling rest on a further run, with no atom moved and the spins started along c. All the others leave it out. In our tests on four compounds of Pb, formation energies lay 0.12 eV per atom below measured enthalpies on average without the coupling, and 0.03 below with it.", "The hull is built from a list of measured and predicted phases of these elements, in the same method. Most of those were relaxed by a learned potential and then loosely by DFT, which in a few left the potential's cell as it was.", "The energies of the metals with a U, and of O₂, F₂ and Cl₂, each have a shift that is fitted to measured formation enthalpies.", "The formation energy is relative to fcc Ag, rhombohedral Bi, Mn's fitted energy and Cl₂'s fitted energy.", "Our list of phases has no other structure of this formula, so none was compared.", "In our tests on five chlorides and bromides, the gap in r²SCAN with a U was up to 1.5 eV too narrow.", "With spin–orbit coupling a gap in r²SCAN+U+rVV10 is usually too narrow, so it needn't be nearer the real one than the gap without.", "r²SCAN+U+rVV10 can choose the wrong magnetic order, or give one to a crystal that really has none."], "structure": {"cell": {"a": 6.663, "c": 11.822}, "sites": [["Ag", "2b", 0, 0, 0], ["Bi", "2c", "1/3", "2/3", 0.25], ["Mn", "2d", "2/3", "1/3", 0.25], ["Cl", "12i", 0.0208, 0.3558, 0.6259]], "relaxed_in": "r²SCAN+U+rVV10 (U = 1.7 eV on Mn)", "before_relaxation": {"source": "a calculated one from the Alexandria database", "space_group": "P-31c", "cell": {"a": 6.736, "c": 12.187}, "sites": [["Ag", "2b", 0, 0, 0], ["Bi", "2c", "1/3", "2/3", 0.25], ["Mn", "2d", "2/3", "1/3", 0.25], ["Cl", "12i", 0.0219, 0.359, 0.6293]]}}, "values": {"formation_energy_eV_per_atom": -1.181, "energy_above_hull_meV_per_atom": 11, "band_gap_eV": 3.19, "gap_is_direct": false, "least_direct_gap_eV": 3.25, "density_g_per_cm3": 4.27, "volume_Å3_per_atom": 25.26, "magnetic_order": "antiferromagnetic", "kind_of_order_is_decided_in_this_method": true, "net_moment_μB_per_formula_unit": 0.0, "formation_energy_with_spin_orbit_eV_per_atom": -1.131, "band_gap_with_spin_orbit_eV": 2.44, "dimensions_of_bonding": 3, "is_polar": false, "nearest_neighbours_Å": {"Mn–Cl": 2.54, "Bi–Cl": 2.72, "Ag–Cl": 2.74}, "neighbours": {"Ag": "6 Cl at 2.74 Å [AgCl₆ octahedron, angles 87 to 93°]", "Bi": "6 Cl at 2.72 Å [BiCl₆ octahedron, angles 83 to 94°]", "Mn": "6 Cl at 2.54 Å [MnCl₆ octahedron]", "Cl": "1 Mn at 2.54 Å, 1 Bi at 2.72 Å and 1 Ag at 2.74 Å"}, "shortest_distances_of_other_pairs_Å": {"Bi–Mn": 3.85}, "lowest_mixture_of_other_formulas": [{"formula": "BiCl3", "space_group": "Cmc2_1", "share_of_atoms": 0.444, "formation_energy_eV_per_atom": -1.146, "structure_is_from": "our own calculations"}, {"formula": "MnCl2", "space_group": "R-3m", "share_of_atoms": 0.333, "formation_energy_eV_per_atom": -1.635, "structure_is_from": "the Materials Project"}, {"formula": "AgCl", "space_group": "Fm-3m", "share_of_atoms": 0.222, "formation_energy_eV_per_atom": -0.617, "structure_is_from": "the Materials Project"}], "energy_above_that_mixture_meV_per_atom": 11}, "notes_on_the_results": {"notes": ["Through its 6 Cl, Ag shares corners with 6 Bi and 6 Mn. Through its 6 Cl, Bi shares edges with 3 Mn, and corners with 6 Ag. Through its 6 Cl, Mn shares edges with 3 Bi, and corners with 6 Ag.", "Occupations of the d shells' natural orbitals, out of 1 for each spin, with U = 1.7 eV on Mn: Mn, majority 1.00 × 3, 0.99 × 2 and minority 0.09 × 2, 0.03 × 2, 0.02.", "The band gap is indirect, from a point near k = (0.33, 0.33, 0.08) to Γ. The least direct gap lies at a point near k = (0, 0, 0.17). Here k is in the reciprocal axes of the conventional cell."]}, "run_times": {"relaxation_and_ground_state": ["The learned potential PET-OMat, first guess at the structure, which DFT may not use (18 atoms): 7 s on 4 vCPUs (AMD EPYC).", "r²SCAN+U+rVV10 single point, 3 runs (18 atoms, 32 k-points, spin-polarised): from 24 s (light settings) to 31 s on 4 vCPUs (Intel Xeon), summing to 81 s.", "r²SCAN+U+rVV10 single point, 6 runs (spin-polarised): from 21 s (36 atoms, 16 k-points, light settings) to 32 s (18 atoms, 144 k-points) on 16 vCPUs (Intel Xeon), summing to 2.6 min.", "r²SCAN+U+rVV10 relaxation (18 atoms, 32 k-points, spin-polarised, 5 steps): 16 s on 16 vCPUs (AMD EPYC).", "r²SCAN+U+rVV10 single point with band energies, 4 runs (18 atoms, spin-polarised): from 11 s (18 k-points, bands at 11 k-points) to 48 s (144 k-points, bands at 24 k-points) on 16 vCPUs (Intel Xeon), summing to 2.0 min.", "r²SCAN+U+rVV10+SOC single point with band energies, 2 runs (18 atoms, 18 k-points): 57 s (with a search for the band edges over many further k-points) and 61 s (bands at 11 k-points) on 16 vCPUs (Intel Xeon).", "Together these used 1.9 vCPU-hours."]}}